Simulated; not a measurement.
{"formula": "TiNiPtAl", "space_group": "F-43m", "property": "optical response and colour of a metal", "method": {"name": "r²SCAN", "program": "dft", "known_error": "In our tests on 21 metals, its reflectance near 633 nm missed the measured one by 4 percentage points in the median, but by 19 to 28 in copper, TiN and AuAl₂, and in an earlier test by 38 in VN."}, "notes": ["The spectrum is that of independent particles, without local fields or spin–orbit coupling. The free electrons' damping isn't calculated, but taken as 0.1 eV. The transitions between bands are smeared by 0.1 eV, and their lifetimes, which would smooth peaks and dips, are left out.", "A reflectance is a flat surface's at normal incidence, and the colour is that of its mirror reflection in daylight. They and ε are means over polarisations. The film is free-standing and has that mean ε, and the sunlight is AM1.5G. The sphere is far smaller than the wavelength, and a value for a range is a mean over photon energy. The dip is the lowest clear local minimum from 390 to 750 nm, and its place is only rough.", "The lowest plasmon is taken as the first energy at which ε₁ rises through zero with an ε₂ under 2, or under 5 if that zero is sharp. The strongest peak of energy loss can lie far higher. Over 8 eV ε₁ often grazes zero, so the plasmon can be many eV wide, and another zero could have counted. Its energy hasn't been tested against measurement."], "values": {"unscreened_plasma_energy_of_free_electrons_eV": 3.98, "lowest_plasmon_eV": 17.27, "interband_onset_eV": null, "reflectance_percent": {"450 nm": 48, "550 nm": 47, "633 nm": 42, "650 nm": 39}, "permittivity_at_633_nm": {"ε1": 12, "ε2": 14}, "dip_in_reflectance": {"wavelength_nm": 660, "reflectance_percent": 38}, "interband_ε2": {"0.5 eV": 35, "0.75 eV": 52, "1 eV": 23, "1.25 eV": 15, "1.5 eV": 18, "2 eV": 16, "3 eV": 20, "5 eV": 8.4}, "colour_CIELAB": {"L*": 74, "a*": 2, "b*": -1, "C*": 2}, "sunlight_absorbed_by_an_opaque_piece_percent": 48, "daylight_through_a_10_nm_film_percent": 26, "absorption_of_a_small_sphere_in_water_um2_per_um3": {"400 to 700 nm": 11, "700 to 1350 nm": 7.3}, "mean_interband_ε2_from_800_to_2500_nm": 29}, "structure": {"cell": {"a": 6.06}, "sites": [["Ti", "4a", 0, 0, 0], ["Ni", "4c", 0.25, 0.25, 0.25], ["Pt", "4d", 0.75, 0.75, 0.75], ["Al", "4b", 0.5, 0.5, 0.5]], "relaxed_in": "r²SCAN", "starting_structure": "a calculated one from the Open Quantum Materials Database"}, "ground_state": {"method": "r²SCAN", "program": "dft", "energy_above_hull_meV_per_atom": 7, "magnetic_order": "none"}, "notes_on_the_results": {"notes": ["The mean ε₁ first rises through zero at 1.22 eV, but with an ε₂ of 15 that is too damped to count as a plasmon. The lowest zero that is sharp, or has little loss, is the plasmon at 17.27 eV.", "Up to 8 eV, the mean ε₂ of the transitions between bands has local peaks of 55 at 0.7 eV, 19 at 2.2 eV, 20 at 3.0 eV and 11 at 5.8 eV. It is already over 1 at 0.3 eV, the lowest energy that is looked at, so no onset is given. A clear window, in which it stays under 1 just above the plasmon, is looked for only where the plasmon lies under 5 eV.", "Between 0.5 and 5 eV, a small sphere of it in water absorbs with its most prominent peak at 4.48 eV, where its cross-section for each volume is 58 μm² per μm³ and ε is −1.5 + 7.8i. The sphere's plasmon needs ε₁ near −3.5 and a small ε₂."]}, "run_times": {"this_property": ["r²SCAN single point with independent-particle optics (4 atoms, 10×10×10 k-mesh, 60 bands, k·p interpolation between the k-points): 22 s on 4 vCPUs (AMD EPYC)."]}}